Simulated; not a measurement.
{"formula": "La3Rh3Ga2", "space_group": "Cmcm", "property": "optical response and colour of a metal", "method": {"name": "r²SCAN", "program": "dft", "known_error": "In our tests on 21 metals, its reflectance near 633 nm missed the measured one by 4 percentage points in the median, but by 19 to 28 in copper, TiN and AuAl₂, and in an earlier test by 38 in VN."}, "notes": ["The spectrum is that of independent particles, without local fields or spin–orbit coupling. The free electrons' damping isn't calculated, but taken as 0.1 eV. The transitions between bands are smeared by 0.1 eV, and their lifetimes, which would smooth peaks and dips, are left out.", "A reflectance is a flat surface's at normal incidence, and the colour is that of its mirror reflection in daylight. They and ε are means over polarisations. The film is free-standing and has that mean ε, and the sunlight is AM1.5G. The sphere is far smaller than the wavelength, and a value for a range is a mean over photon energy.", "r²SCAN misplaces the f levels of La, so the transitions from or to them are unreliable.", "The lowest plasmon is taken as the first energy at which ε₁ rises through zero with an ε₂ under 2, or under 5 if that zero is sharp. The strongest peak of energy loss can lie far higher. Over 8 eV ε₁ often grazes zero, so the plasmon can be many eV wide, and another zero could have counted. Its energy hasn't been tested against measurement."], "values": {"unscreened_plasma_energy_of_free_electrons_eV": 2.59, "least_unscreened_plasma_energy_over_polarisations_eV": 1.66, "polarisation_of_plasmon_and_onset": "along a", "lowest_plasmon_eV": 12.8, "interband_onset_eV": null, "reflectance_percent": {"450 nm": 54, "550 nm": 52, "633 nm": 53, "650 nm": 54}, "permittivity_at_633_nm": {"ε1": 0.16, "ε2": 19}, "interband_ε2": {"0.5 eV": 91, "0.75 eV": 63, "1 eV": 45, "1.25 eV": 29, "1.5 eV": 22, "2 eV": 19, "3 eV": 15, "5 eV": 7.2}, "colour_CIELAB": {"L*": 77, "a*": 1, "b*": -1, "C*": 2}, "sunlight_absorbed_by_an_opaque_piece_percent": 41, "daylight_through_a_10_nm_film_percent": 24, "width_of_hyperbolic_range_eV": 0.0, "absorption_of_a_small_sphere_in_water_um2_per_um3": {"400 to 700 nm": 15, "700 to 1350 nm": 5.3}, "mean_interband_ε2_from_800_to_2500_nm": 47}, "structure": {"cell": {"a": 4.077, "b": 12.298, "c": 14.167}, "sites": [["La", "4c", 0, 0.1541, 0.25], ["La", "8f", 0, 0.4208, 0.1106], ["Rh", "4c", 0, 0.8173, 0.25], ["Rh", "8f", 0, 0.1068, 0.0421], ["Ga", "8f", 0, 0.2773, 0.5785]], "relaxed_in": "r²SCAN", "starting_structure": "a calculated one from the Alexandria database"}, "ground_state": {"method": "r²SCAN", "program": "dft", "energy_above_hull_meV_per_atom": 44, "magnetic_order": "none"}, "notes_on_the_results": {"notes": ["The free electrons' plasma energy is 2.59 eV (3.6 along a, 1.7 along b and 2.1 along c). The plasmon is given for light polarised along a, where the crystal conducts best. With the transitions between bands, the lowest plasmon lies at 12.80 eV, where that polarisation's ε₁ rises through zero and ε₂, with the free electrons' part, is 0.88.", "For light polarised along a, the ε₂ of the transitions between bands is already over 1 at 0.3 eV, the lowest energy that is looked at, so no onset is given. A clear window, in which it stays under 1 just above the plasmon, is looked for only where the plasmon lies under 5 eV.", "At 633 nm, by axis, ε is −2.6 + 18i along a, 1.8 + 16i along b and 1.3 + 24i along c. Depending on the polarisation, it reflects 55% along a, 48% along b and 56% along c, a contrast of 8 points.", "The absorption of a small sphere of it in water has no strong, clear peak between 0.5 and 5 eV, but rises to 73 μm² per μm³ by 5 eV. The sphere's plasmon needs ε₁ near −3.5 and a small ε₂.", "From 1.37 eV to 2.77 eV, ε₁ is negative for one polarisation and positive for another, and that is the widest of several such stretches. But to count as hyperbolic it has to be larger in size than ε₂ in both, and no such range is 0.05 eV wide. Within that stretch it comes nearest at 1.68 eV, where ε is −6.1 + 17i along a, 1.2 + 19i along b and 4.2 + 24i along c."]}, "run_times": {"this_property": ["r²SCAN single point with independent-particle optics (16 atoms, 225 k-points, 315 bands, k·p interpolation between the k-points): 2.2 min on 16 vCPUs (AMD EPYC)."]}}